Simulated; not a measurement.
{"film": "Mo", "face": "Mo(321)", "precursor": "MoCp(CO)2(NO)", "co_reactants": ["N2H4"], "abbreviations": {"CpH": "cyclopentadiene, C5H6", "Cp": "cyclopentadienyl, C5H5"}, "about": "A calculated cycle of thermal atomic layer deposition (ALD), in growth on one face of the film itself, so it says nothing of nucleation on another material. Its values are calculated, and use a measurement only where they say so. The precursor and the process may never have been tried, and volatility wasn't calculated. * marks an adsorbed species, (g) a gas and (s) a solid. Formulas show which atoms are joined, and no multiple bonds.", "caveat": "In rev-vdW-DF2's tests of this slab with Cl, CO and an adatom, a finer k-mesh than the energies' moved an energy of adsorption by up to 0.02 eV (0.9%), a wider cell (where the site was the same) by 0.010 eV (0.5%), and more held layers by 0.007 eV (0.4%), where the percentages are of those energies' mean size.", "series": ["Thermal ALD on Mo(321) with N2H4, in which the metal's precursor changes", "Thermal ALD on Mo(321) from MoCp(CO)2(NO), in which the co-reactant changes", "Thermal ALD from MoCp(CO)2(NO) and N2H4, in which the film or its face changes"], "conditions": "MoCp(CO)2(NO) at 10 Pa for 2 s, then N2H4 at 100 Pa for 10 s, each followed by 5 s in vacuum.", "method": {"slab": "The slab was cut from the crystal at rev-vdW-DF2's lattice (a = 3.149 Å), and is 8.2 Å thick, with its lowest 45% of atoms held. It has narrow (110) terraces, between close-packed steps.", "dft": "Plane-wave PAW DFT in our DFT code. Each adsorbed fragment and each step was calculated alone on a slab about 11 to 14 Å wide. Learned potentials proposed poses and paths, and rev-vdW-DF2 gave the structures and the adsorbates' harmonic vibrations. r²SCAN+rVV10, optB88-vdW and RPBE are single points on those. optB88-vdW is close kin to rev-vdW-DF2, so their agreement shows little. RPBE has no dispersion, and can leave a molecule unbound on those structures, which acts as a false barrier to its landing, so its kinetics means little for bulky precursors.", "network": "The steps were listed by rule: the loss of each ligand, the scissions of small fragments, chosen transfers of H and of ligands, and the ways to volatile products. A step outside that list may be faster. A metal complex or silane that any of our cycles doses is taken only in the pose in which it lands, even where a step makes it on the face. Some have a form that is lower by 0.2 to about 2 eV, so such a step can be far too slow. A larger ligand breaks down only by the one or two routes that a rough search with the learned potential PET-MAD found easiest, and takes H in one order. That choice matters: for one Ru precursor, adding other cycles' carbon fragments cut the growth 7 to 600 times, and the precursor's own deposition thousands of times.", "rates": "Harmonic transition-state theory, on the adsorbates' own modes less a saddle's lowest, with those under 50 cm⁻¹ raised to that, and ideal gases with their full entropy. There's no tunnelling, and equivalent paths count once. Diffusion and a molecule's landing in its adsorbed state are assumed to have no barrier. An atom joins or leaves a solid, with no barrier, as a bare adatom. On a flat face a lone one usually lies well above the solid, so the last ligand may leave more easily at a real step or island. A metal atom can also do so with one of the face's O, as at a kink, and in a further run with one halogen. Either can give etching, which may or may not be real. Where DFT's layers of a compound film's own elements, or of Al or Zn, gather into islands, atoms also pass straight between those and the solids, which can speed etching as well as growth, though a step's values are a lone adatom's. Other atoms first have to leave theirs.", "simulation": "Our own mean-field rate equations, with 15 sites a nm² and nothing fitted to measurements, ran from the clean face for up to 100 cycles. Residues can go on building up for thousands, so even a growth that isn't marked as still changing may later fall, or stop. By-products never return, one with a metal, Si or B but no C or H leaves no faster than its vapour pressure in that functional allows (where it isn't also a reactant, and the calculated solids and 100 Pa of O2 can make it up; RPBE's is often many powers of ten above the others', and can give false etching), and the face keeps its structure. In a cycle, residues stay on top and block the face, and a solid that their chemical potentials favour is only noted. The precursor was also run by itself, on the steps that all its cycles on this face share, and once more with its metal's carbides, nitrides, oxides and phosphides free to grow and one atomic layer of the film within reach. Any carbon of its own can also become graphite, with no barrier, in a third such run, and in no other. In those three its own O, and its N except on a nitride, are crowded as its other fragments are. No other solid has a surface of its own, so the model can miss the growth of an oxide that ends a real window. The cycles ended sooner only where they repeated exactly, or were very slow to integrate. Any others are marked as still changing if their deposit varied by over 5% plus 0.005 atoms a nm² in the last 30, unless they swing. A swing's mean can depend on the time steps. Bare foreign adatoms that are under 1e-20 a site name no solid, unless the face also holds islands of them, or bare carbon chains.", "crowding": "A fragment's binding weakens as in DFT's layers of it, or of one with the same two or more atoms other than H, and steeply beyond the densest, which a small cell can make too sharp for a large ligand. Any other, and NH3, is raised by the layer's spreading pressure times its van der Waals footprint, and if it's volatile by at most its binding. Any attraction in DFT's layers is left out, unless single atoms gather into islands. A gas with a calculated vapour pressure counts as volatile above 1e-4 Pa, a sharp switch that can itself start or stop the growth. Only this cycle's own layers lend their curves, so another cycle on this face may crowd the same fragment differently. A molecule that may lie on top of the layer takes almost no room, so one that evaporates slowly can pile up past a layer. A metal complex's saddle is raised as its reactants are, and any other by the mean of its two sides. There are no hydrogen bonds between unlike species, so NH3 and H2O are hindered too much. In 5678 of our rev-vdW-DF2 calculations of a fragment or a saddle in a layer of another, made after this rule was chosen, the mean rise was 0.52 eV, and 0.80 eV by this rule, whose mean error was 0.50 eV (77% of the rises' mean size). 40% of those layers were of O, CO, Cl or F, and 75% on pure metals. A full layer can jam, since a step's products need their whole size in it, which can give a false lack of growth. Growth can be very sensitive to those sizes: making one residue 7% smaller cut one cycle's a hundredfold, and giving fragments that differ only in H their own sizes, in place of one, moved some onsets by over 200 K, in several functionals alike. The model also assumes that H crowds only H, that bare metal atoms crowd only each other, that a co-reactant's own O, N, halogen, Si, B, Al or Zn species crowd only each other (but for O beside a halide or oxide precursor), and that all the rest crowd each other. In DFT's layers those groups do crowd each other. The assumption stands in for a real layer's defects and for reactions on top of it, so the groups' amounts can add up to more than a real face holds. One further run has a single group. Where a layer was calculated in two cells, and its lone fragment binds more strongly in the wider one than in the narrower, that gain is left out, as is any smaller repulsion."}, "checks_against_measurements": ["This model missed our pass mark against published processes (70% of each outcome right, and temperatures within 50 K, better than guessing their median and 75% in order). So did an earlier version, whose cases guided its changes. It ran at its own doses, on flat faces, and is fitted to no case, but wasn't built blind to any. Growth counted, self-limited or not, at any temperature that the paper tried, unless one foreign solid stayed favoured. The figures are rev-vdW-DF2's. Its new cases are too few for a pass. Of 6 processes that grew the metal, it grew it in 3, but all of those are just old cases with one more dose. In 6 that grew an oxide or a nitride, it grew no metal, but nothing else either. For 7 precursors, its temperatures of decomposition were a mean 219 K from the published ones (42% of the absolute temperature; +162 K with its sign), or 120 K (23%; +40 K) if their carbon can become graphite, against 85 K for guessing their median. Many of the published ones are only upper bounds, and one is disputed. On the old cases, which are no test of the changes, it grew the metal in 19 of the 24 that did (RPBE in 4, and rev-vdW-DF2 in 2 if every adsorbate crowds every other), and wrongly in 3 of the 11 that didn't. It was off by 78 K (16%; +58 K) in 18 lowest reported temperatures of growth, against 47 K for guessing, and by 267 K (50%; +255 K) in 8 of decomposition, or 126 K (24%; +37 K) with graphite, against 86 K. Temperatures outside 50 to 650 °C count as those ends, and without graphite 9 of the 15 precursors didn't decompose below 650 °C. Most of the processes that grew the metal burn the ligands of Ru, Rh or Ir, and none confirms the model's growth from a chloride, or of a silicide or an aluminide.", "Against the tabulated enthalpies of 26 whole reactions of 12 precursors (halides, carbonyls and RuO₄), for each molecule of precursor, the mean absolute error was 1.57 eV (47% of the mean size) in rev-vdW-DF2, 1.59 (47%) in r²SCAN+rVV10, 1.94 (57%) in optB88-vdW and 1.76 (52%) in RPBE. Every one was too far uphill in every method, so the methods' spread doesn't show this error. VASP repeated three of them in all but RPBE, and was a further 0.05 to 0.36 eV uphill (2% to 13% of the error). In rev-vdW-DF2, 93 differences between them of over 0.3 eV (5.1 on average) were 15% off, and 95% had the right sign. So rev-vdW-DF2 missed our pass mark (0.5 eV and 15%). For 3 that burn two precursors' ligands, the mean absolute error was 5.53 eV (8.9% of the mean size) in rev-vdW-DF2, 4.46 (7.1%) in r²SCAN+rVV10, 5.67 (9.1%) in optB88-vdW and 4.88 (7.8%) in RPBE. So rev-vdW-DF2 missed our pass mark (the same).", "Against 15 barriers of small molecules on Ru, Rh, Ir and NiAl, derived from measurements (three are those of functionals that match molecular beams, one of them RPBE), the mean absolute error was 0.41 eV (46% of the mean size) in rev-vdW-DF2, 0.50 (55%) in r²SCAN+rVV10, 0.35 (39%) in optB88-vdW and 0.16 (18%) in RPBE. On average rev-vdW-DF2 put the 7 from the gas 0.56 eV (77%) too low, the 5 splittings on the surface 0.29 eV (31%) too low and the 3 recombinations 0.28 eV (22%) too high. In rev-vdW-DF2, 29 differences between them of over 0.2 eV (0.87 on average) were 58% off, and 86% had the right sign. So rev-vdW-DF2 missed our pass mark (0.2 eV and 25%, with differences under 50% off and 85% right in sign). RPBE met it. Trends between faces are barely tested. No measured case had a halogen, a precursor or a large ligand, or was on Mo or a silicide.", "Against 9 binding energies of H, O and small molecules on Ru, Rh and Ir, derived from measurements, the mean absolute error was 0.33 eV (29% of the mean size) in rev-vdW-DF2, 0.49 (43%) in r²SCAN+rVV10, 0.33 (29%) in optB88-vdW and 0.29 (25%) in RPBE. In rev-vdW-DF2, all of them were too strong. RPBE's error is mostly that of NH₃ and two alkanes, which it binds too weakly or not at all. In rev-vdW-DF2, 7 differences between them of over 0.2 eV (0.61 on average) were 25% off, and 100% had the right sign. So rev-vdW-DF2 missed our pass mark (0.2 eV and 25%, with differences under 50% off and 85% right in sign). Trends between faces are barely tested. No measured case had a halogen, a precursor or a large ligand, or was on Mo or a compound."], "this_network": {"fragments": 73, "steps": {"with a saddle": 111, "with no saddle on their lowest proposed path": 3, "with an estimated top": 3}, "layers": 18}, "how_steps_are_given": "Each functional's list is the reaction energy and the barrier (electronic, in eV), and log10 of the rate constant per second at 200, 300 and 400 °C. All are for the bare face, and count from reactants that lie apart, so crowding changes them. A rate is the constant times each reactant's coverage, and a landing's is for one site at its dose's pressure. The bonds and the prefactor are rev-vdW-DF2's, and the prefactor goes with the electronic barrier at 300 °C. The lists of fastest steps rank only scissions, chosen transfers and desorption, and not additions or most other reverse steps, which may be faster.", "cycle": {"simulation": "rev-vdW-DF2's at 375 °C", "outcome": "self-limited growth, with solid C favoured", "its last cycle's balance for each Mo atom, to two figures, without traces but with side reactions, which an endless supply of gas can make huge": "MoCp(CO)2(NO)(g) + 2400 N2H4(g) → Mo(s) + 4 HCN(g) + 3 CO(g) + 4800 H2(g) + 2400 N2(g)", "route": "One closed route along that cycle's net flows, for one unit of Mo. Others run beside it, so its net reaction needn't be the balance.", "net": {"reaction": "MoCp(CO)2(NO)(g) + 3/2 N2H4(g) → Mo(s) + 4 HCN(g) + 3 CO(g) + 7/2 H2(g)", "electronic energy, and free energy at 200, 300 and 400 °C with each gas at 1 bar, in eV": {"rev-vdW-DF2": [6.48, -0.24, -1.39, -2.55], "r²SCAN+rVV10": [7.04, 0.32, -0.83, -1.98], "optB88-vdW": [6.04, -0.68, -1.83, -2.99], "RPBE": [5.45, -1.27, -2.42, -3.58]}, "agreement": "The functionals agree on the sign at 300 °C, where they differ by up to 1.59 eV, or 98% of its mean size.", "by_other_methods": {"about": "Enthalpy at 298 K, partly from measurement. The gases and the solid's free atoms are in each method, in Gaussians, with rev-vdW-DF2's vibrations. The atoms condense by their elements' measured enthalpies of sublimation (CRC Handbook, 2000), and a compound forms from its elements in rev-vdW-DF2. It has no spin–orbit coupling, whose lowering of a heavy atom would put deposition further downhill. No rate or simulation uses it. Against the tabulated enthalpies of 12 reductions of gaseous halides and oxides by H₂, the mean absolute error was 0.46 eV (20% of the mean size) in ωB97M-V, 0.55 (23%) in ωB97M(2) and 0.35 (15%) in CCSD(T). So ωB97M-V missed our pass mark (0.5 eV and 15%). On the 26 reactions by which the slabs' methods were checked, the mean absolute error was 0.72 eV (21% of the mean size) in ωB97M-V, 0.85 (25%) in ωB97M(2) and 0.32 (9.4%) in CCSD(T). On the 3 that burn ligands, the mean absolute error was 1.68 eV (2.7% of the mean size) in ωB97M-V, 1.68 (2.7%) in ωB97M(2) and 0.32 (2.1%) in CCSD(T) (on the 1 that gave a value). No scored case had Rh or Ir.", "enthalpy_at_25_°C_eV": {"CCSD(T)": 2.62, "ωB97M-V": 2.52, "ωB97M(2)": 3.29}}}, "doses": [{"dose": "MoCp(CO)2(NO)", "sum": "MoCp(CO)2(NO)(g) → Mo(s) + 3 CO(g) + 5/2 H2(g) + 2 C2* + N*", "steps": [{"step": "MoCp(CO)2(NO)(g) → MoCp(CO)2(NO)*", "rev-vdW-DF2": [-6.31, 0.0, 3.7, 3.7, 3.6], "r²SCAN+rVV10": [-7.08, 0.0, 3.7, 3.7, 3.6], "optB88-vdW": [-6.07, 0.0, 3.7, 3.7, 3.6], "RPBE": [-3.28, 0.0, 3.7, 3.7, 3.6]}, {"step": "MoCp(CO)2(NO)* → MoCp(CO)(NO)* + CO*", "rev-vdW-DF2": [-0.23, 0.49, 8.0, 8.9, 9.5], "r²SCAN+rVV10": [-0.27, 0.58, 7.1, 8.1, 8.9], "optB88-vdW": [-0.18, 0.49, 8.0, 8.9, 9.6], "RPBE": [-0.33, 0.47, 8.2, 9.1, 9.7], "bonds_at_the_saddle": "Mo–C 2.65 Å", "log10_prefactor": 13.2}, {"step": "MoCp(CO)(NO)* → MoCp(CO)* + NO*", "rev-vdW-DF2": [-0.29, 0.48, 8.0, 8.9, 9.5], "r²SCAN+rVV10": [-0.33, 0.46, 8.2, 9.0, 9.6], "optB88-vdW": [-0.28, 0.46, 8.2, 9.0, 9.6], "RPBE": [-0.56, 0.34, 9.4, 10.1, 10.5], "bonds_at_the_saddle": "Mo–N 2.73 Å", "log10_prefactor": 13.1}, {"step": "MoCp(CO)* → Mo(Cp)* + CO*", "rev-vdW-DF2": [0.47, 0.77, 6.1, 7.2, 8.0], "r²SCAN+rVV10": [0.53, 0.83, 5.4, 6.6, 7.5], "optB88-vdW": [0.65, 0.95, 4.2, 5.6, 6.7], "RPBE": [0.91, 1.31, 0.3, 2.4, 3.9], "bonds_at_the_saddle": "Mo–C 2.83 Å", "log10_prefactor": 13.9}, {"step": "Mo(Cp)* → Mo(cyclo[CCHCHCHCH])* + H*", "rev-vdW-DF2": [-0.52, 0.48, 9.5, 10.2, 10.7], "r²SCAN+rVV10": [-0.58, 0.54, 8.8, 9.7, 10.2], "optB88-vdW": [-0.55, 0.51, 9.2, 9.9, 10.5], "RPBE": [-0.54, 0.54, 8.9, 9.7, 10.3], "bonds_at_the_saddle": "C–H 1.61 Å", "log10_prefactor": 14.4}, {"step": "Mo(cyclo[CCHCHCHCH])* → Mo* + cyclo[CCHCHCHCH]*", "rev-vdW-DF2": [0.09, 0.52, 6.5, 7.6, 8.4], "r²SCAN+rVV10": [0.08, 0.54, 6.3, 7.5, 8.3], "optB88-vdW": [-0.08, 0.36, 8.2, 9.0, 9.6], "RPBE": [-0.39, 0.11, 10.9, 11.3, 11.5], "bonds_at_the_saddle": "Mo–C 2.69 Å", "log10_prefactor": 12.2}, {"step": "cyclo[CCHCHCHCH]* → CHCHCHCHC*", "rev-vdW-DF2": [-0.5, 1.06, 3.4, 5.1, 6.3], "r²SCAN+rVV10": [-0.57, 1.11, 2.9, 4.7, 6.0], "optB88-vdW": [-0.32, 1.24, 1.4, 3.5, 4.9], "RPBE": [0.07, 1.59, -2.3, 0.4, 2.3], "bonds_at_the_saddle": "C–C 1.92 Å", "log10_prefactor": 14.4}, {"step": "CHCHCHCHC* → CHCHC* + C2H2*", "rev-vdW-DF2": [-0.55, 0.79, 5.2, 6.6, 7.6], "r²SCAN+rVV10": [-0.65, 0.81, 5.0, 6.4, 7.4], "optB88-vdW": [-0.61, 0.78, 5.3, 6.7, 7.6], "RPBE": [-0.88, 0.73, 5.9, 7.2, 8.1], "bonds_at_the_saddle": "C–C 1.94 Å", "log10_prefactor": 13.6}, {"step": "CHCHC* → CHC* + CH*", "rev-vdW-DF2": [-0.34, 0.89, 4.5, 6.1, 7.2], "r²SCAN+rVV10": [-0.42, 0.95, 3.9, 5.5, 6.7], "optB88-vdW": [-0.24, 1.05, 2.9, 4.7, 6.0], "RPBE": [-0.14, 1.14, 2.0, 3.9, 5.4], "bonds_at_the_saddle": "C–C 1.87 Å", "log10_prefactor": 13.9}, {"step": "C2H2* → CHC* + H*", "rev-vdW-DF2": [-0.31, 0.71, 7.3, 8.4, 9.2], "r²SCAN+rVV10": [-0.37, 0.75, 6.9, 8.1, 8.9], "optB88-vdW": [-0.28, 0.79, 6.4, 7.7, 8.6], "RPBE": [-0.19, 0.89, 5.4, 6.8, 7.9], "bonds_at_the_saddle": "C–H 1.55 Å", "log10_prefactor": 14.6}, {"step": "CHC* → C2* + H*", "times": "2", "rev-vdW-DF2": [-0.21, 0.73, 6.6, 7.7, 8.6], "r²SCAN+rVV10": [-0.31, 0.73, 6.5, 7.7, 8.5], "optB88-vdW": [-0.24, 0.76, 6.2, 7.4, 8.3], "RPBE": [-0.24, 0.77, 6.1, 7.3, 8.2], "bonds_at_the_saddle": "C–H 1.43 Å", "log10_prefactor": 14.1}, {"step": "NO* → N* + O*", "note": "Its lowest proposed path had no saddle. Any further barrier is the height of a pose on that path over the lowest one.", "rev-vdW-DF2": [-3.27, 0.0, 13.0, 13.1, 13.1], "r²SCAN+rVV10": [-3.51, 0.0, 13.0, 13.1, 13.1], "optB88-vdW": [-3.3, 0.0, 13.0, 13.1, 13.1], "RPBE": [-3.1, 0.0, 12.9, 12.9, 12.9], "log10_prefactor": 13.1}, {"step": "CH* → C* + H*", "rev-vdW-DF2": [-0.18, 0.76, 6.0, 7.2, 8.1], "r²SCAN+rVV10": [-0.26, 0.78, 5.8, 7.1, 8.0], "optB88-vdW": [-0.19, 0.8, 5.6, 6.9, 7.9], "RPBE": [-0.2, 0.76, 6.0, 7.2, 8.1], "bonds_at_the_saddle": "C–H 1.55 Å", "log10_prefactor": 13.9}, {"step": "C* + O* → CO*", "rev-vdW-DF2": [1.35, 1.9, -6.9, -3.4, -0.9], "r²SCAN+rVV10": [1.5, 2.06, -8.6, -4.8, -2.1], "optB88-vdW": [1.36, 1.9, -6.9, -3.4, -0.9], "RPBE": [1.21, 1.83, -6.2, -2.8, -0.4], "bonds_at_the_saddle": "C–O 1.81 Å", "log10_prefactor": 13.3}, {"step": "CO* → CO(g)", "times": "3", "rev-vdW-DF2": [2.23, 2.23, -7.3, -3.2, -0.4], "r²SCAN+rVV10": [2.42, 2.42, -9.3, -4.9, -1.8], "optB88-vdW": [2.12, 2.12, -6.1, -2.3, 0.4], "RPBE": [1.59, 1.59, -0.5, 2.4, 4.4], "log10_prefactor": 16.4}, {"step": "2 H* → H2*", "times": "5/2", "rev-vdW-DF2": [1.09, 1.13, 1.6, 3.8, 5.3], "r²SCAN+rVV10": [1.22, 1.23, 0.1, 2.6, 4.3], "optB88-vdW": [1.1, 1.15, 1.4, 3.6, 5.1], "RPBE": [1.1, 1.13, 1.5, 3.7, 5.2], "bonds_at_the_saddle": "H–H 1.11 Å", "log10_prefactor": 13.7}, {"step": "H2* → H2(g)", "times": "5/2", "rev-vdW-DF2": [0.44, 0.44, 10.3, 11.0, 11.5], "r²SCAN+rVV10": [0.57, 0.57, 8.9, 9.9, 10.5], "optB88-vdW": [0.41, 0.41, 10.6, 11.3, 11.8], "RPBE": [0.27, 0.27, 12.1, 12.5, 12.8], "log10_prefactor": 14.9}, {"step": "Mo* → Mo(s)", "reaction_energy_eV": {"rev-vdW-DF2": -0.52, "r²SCAN+rVV10": -0.58, "optB88-vdW": -0.5, "RPBE": -0.5}}]}, {"dose": "N2H4", "sum": "3/2 N2H4(g) + 2 C2* + N* → 4 HCN(g) + H2(g)", "steps": [{"step": "N2H4(g) → N2H4*", "times": "3/2", "rev-vdW-DF2": [-1.87, 0.0, 5.2, 5.1, 5.1], "r²SCAN+rVV10": [-2.05, 0.0, 5.2, 5.1, 5.1], "optB88-vdW": [-1.85, 0.0, 5.2, 5.1, 5.1], "RPBE": [-1.14, 0.0, 5.2, 5.1, 5.1]}, {"step": "N2H4* → NH2NH* + H*", "times": "3/2", "rev-vdW-DF2": [-1.14, 0.6, 8.3, 9.1, 9.7], "r²SCAN+rVV10": [-1.24, 0.65, 7.8, 8.7, 9.3], "optB88-vdW": [-1.15, 0.66, 7.7, 8.6, 9.2], "RPBE": [-1.03, 0.81, 6.0, 7.2, 8.1], "bonds_at_the_saddle": "N–H 1.36 Å", "log10_prefactor": 14.3}, {"step": "NH2NH* → NHNH* + H*", "times": "3/2", "rev-vdW-DF2": [-0.76, 0.8, 6.8, 8.0, 8.8], "r²SCAN+rVV10": [-0.84, 0.83, 6.5, 7.7, 8.6], "optB88-vdW": [-0.76, 0.88, 5.9, 7.2, 8.2], "RPBE": [-0.65, 0.94, 5.3, 6.7, 7.7], "bonds_at_the_saddle": "N–H 1.35 Å", "log10_prefactor": 15.0}, {"step": "NHNH* → 2 NH*", "times": "3/2", "rev-vdW-DF2": [-2.38, 0.18, 11.8, 12.1, 12.2], "r²SCAN+rVV10": [-2.6, 0.2, 11.5, 11.8, 12.1], "optB88-vdW": [-2.38, 0.16, 12.0, 12.2, 12.4], "RPBE": [-2.37, 0.19, 11.7, 11.9, 12.2], "bonds_at_the_saddle": "N–N 1.77 Å", "log10_prefactor": 13.6}, {"step": "C2* → 2 C*", "times": "2", "rev-vdW-DF2": [0.3, 1.63, -3.6, -0.7, 1.4], "r²SCAN+rVV10": [0.34, 1.74, -4.8, -1.6, 0.6], "optB88-vdW": [0.32, 1.66, -3.9, -0.9, 1.2], "RPBE": [0.36, 1.64, -3.7, -0.7, 1.4], "bonds_at_the_saddle": "C–C 1.97 Å", "log10_prefactor": 13.6}, {"step": "NH* → H* + N*", "times": "3", "rev-vdW-DF2": [-0.26, 0.97, 4.3, 5.8, 6.9], "r²SCAN+rVV10": [-0.31, 1.05, 3.4, 5.1, 6.3], "optB88-vdW": [-0.27, 1.03, 3.6, 5.3, 6.5], "RPBE": [-0.29, 1.04, 3.6, 5.2, 6.4], "bonds_at_the_saddle": "N–H 1.43 Å", "log10_prefactor": 14.4}, {"step": "C* + N* → CN*", "times": "4", "rev-vdW-DF2": [0.22, 1.32, -1.1, 1.4, 3.1], "r²SCAN+rVV10": [0.23, 1.45, -2.4, 0.3, 2.2], "optB88-vdW": [0.23, 1.33, -1.1, 1.4, 3.1], "RPBE": [0.24, 1.38, -1.7, 0.9, 2.7], "bonds_at_the_saddle": "C–N 2.05 Å", "log10_prefactor": 13.0}, {"step": "CN* + H* → HCN*", "times": "4", "rev-vdW-DF2": [0.42, 0.97, 2.9, 4.7, 5.9], "r²SCAN+rVV10": [0.51, 1.06, 1.9, 3.9, 5.2], "optB88-vdW": [0.43, 1.03, 2.2, 4.1, 5.4], "RPBE": [0.35, 1.03, 2.2, 4.1, 5.4], "bonds_at_the_saddle": "C–H 1.46 Å", "log10_prefactor": 13.2}, {"step": "HCN* → HCN(g)", "times": "4", "rev-vdW-DF2": [3.2, 3.2, -16.6, -10.7, -6.6], "r²SCAN+rVV10": [3.5, 3.5, -19.8, -13.4, -8.9], "optB88-vdW": [3.05, 3.05, -15.0, -9.4, -5.5], "RPBE": [2.45, 2.45, -8.6, -4.1, -1.0], "log10_prefactor": 17.4}, {"step": "2 H* → H2*", "values": "as above"}, {"step": "H2* → H2(g)", "values": "as above"}]}]}, "competing_reactions": {"fastest_steps_of_each_reactant_and_ligand": {"MoCp(CO)2(NO)*": [{"step": "MoCp(CO)2(NO)* → MoCp(CO)2* + NO*", "note": "Its top isn't a converged saddle, but is held where a learned potential's was.", "rev-vdW-DF2": [-0.19, 0.59, 8.1, 9.1, 9.9], "r²SCAN+rVV10": [-0.25, 0.64, 7.5, 8.6, 9.5], "optB88-vdW": [-0.11, 0.6, 7.9, 9.0, 9.8], "RPBE": [-0.42, 0.5, 9.0, 9.9, 10.5], "log10_prefactor": 14.3}, {"step": "MoCp(CO)2(NO)* → MoCp(CO)(NO)* + CO*", "values": "as above"}, {"step": "MoCp(CO)2(NO)* → Mo(cyclo[CCHCHCHCH])(CO)2(NO)* + H*", "rev-vdW-DF2": [-0.55, 1.18, 2.0, 3.9, 5.2], "r²SCAN+rVV10": [-0.69, 1.33, 0.4, 2.5, 4.1], "optB88-vdW": [-0.39, 1.32, 0.5, 2.6, 4.2], "RPBE": [-0.39, 1.38, -0.1, 2.1, 3.7], "bonds_at_the_saddle": "C–H 1.51 Å", "log10_prefactor": 14.2}, {"step": "MoCp(CO)2(NO)* → MoCp(CO)2(NO)(g)", "rev-vdW-DF2": [6.31, 6.31, -46.7, -34.9, -26.6], "r²SCAN+rVV10": [7.08, 7.08, -54.8, -41.6, -32.3], "optB88-vdW": [6.07, 6.07, -44.1, -32.7, -24.8], "RPBE": [3.28, 3.28, -14.4, -8.2, -3.9], "log10_prefactor": 20.6}], "N2H4*": [{"step": "N2H4* → 2 NH2*", "rev-vdW-DF2": [-3.47, 0.15, 12.5, 12.8, 12.9], "r²SCAN+rVV10": [-3.73, 0.21, 12.0, 12.3, 12.5], "optB88-vdW": [-3.52, 0.12, 12.9, 13.0, 13.1], "RPBE": [-3.5, 0.12, 12.9, 13.1, 13.1], "bonds_at_the_saddle": "N–N 1.69 Å", "log10_prefactor": 14.1}, {"step": "N2H4* → NH2NH* + H*", "values": "as above"}, {"step": "N2H4* → N2H4(g)", "rev-vdW-DF2": [1.87, 1.87, -2.3, 1.0, 3.3], "r²SCAN+rVV10": [2.05, 2.05, -4.2, -0.6, 1.9], "optB88-vdW": [1.85, 1.85, -2.1, 1.1, 3.4], "RPBE": [1.14, 1.14, 5.5, 7.5, 8.8], "log10_prefactor": 17.4}], "(Cp)*": [{"step": "(Cp)* → cyclo[CCHCHCHCH]* + H*", "rev-vdW-DF2": [-0.28, 0.66, 6.9, 8.0, 8.7], "r²SCAN+rVV10": [-0.35, 0.7, 6.6, 7.7, 8.4], "optB88-vdW": [-0.29, 0.69, 6.7, 7.7, 8.5], "RPBE": [-0.28, 0.68, 6.7, 7.8, 8.6], "bonds_at_the_saddle": "C–H 1.63 Å", "log10_prefactor": 13.8}], "CO*": [{"step": "CO* → C* + O*", "rev-vdW-DF2": [-1.35, 0.55, 7.0, 7.9, 8.6], "r²SCAN+rVV10": [-1.5, 0.56, 6.8, 7.8, 8.5], "optB88-vdW": [-1.36, 0.54, 7.1, 8.0, 8.7], "RPBE": [-1.21, 0.62, 6.2, 7.3, 8.1], "bonds_at_the_saddle": "C–O 1.81 Å", "log10_prefactor": 12.8}, {"step": "CO* → CO(g)", "values": "as above"}], "NO*": [{"step": "NO* → N* + O*", "values": "as above"}, {"step": "NO* → NO(g)", "rev-vdW-DF2": [3.62, 3.62, -21.2, -14.6, -9.9], "r²SCAN+rVV10": [3.75, 3.75, -22.6, -15.7, -10.9], "optB88-vdW": [3.57, 3.57, -20.7, -14.1, -9.6], "RPBE": [2.92, 2.92, -13.7, -8.4, -4.7], "log10_prefactor": 17.3}]}, "the_precursor_alone": {"about": "One dose and purge of the precursor on the clean face at 400 °C, in rev-vdW-DF2's simulation.", "gases_given_off_less_taken_up_per_nm2": {"CO(g)": 8.9, "H2(g)": 7.2, "MoCp(CO)2(NO)(g)": -3.0, "N2(g)": 1.1, "HCN(g)": 0.86}, "left_on_each_nm2": {"C2*": 4.2, "C*": 3.1, "O*": 0.2}, "one_of_its_routes": "MoCp(CO)2(NO)(g) → Mo(s) + 3 CO(g) + 5/2 H2(g) + 1/2 N2(g) + 2 C2*", "steps": [{"step": "MoCp(CO)2(NO)(g) → MoCp(CO)2(NO)*", "values": "as above"}, {"step": "MoCp(CO)2(NO)* → MoCp(CO)(NO)* + CO*", "values": "as above"}, {"step": "MoCp(CO)(NO)* → MoCp(CO)* + NO*", "values": "as above"}, {"step": "MoCp(CO)* → Mo(Cp)* + CO*", "values": "as above"}, {"step": "Mo(Cp)* → Mo(cyclo[CCHCHCHCH])* + H*", "values": "as above"}, {"step": "Mo(cyclo[CCHCHCHCH])* → Mo* + cyclo[CCHCHCHCH]*", "values": "as above"}, {"step": "cyclo[CCHCHCHCH]* → CHCHCHCHC*", "values": "as above"}, {"step": "CHCHCHCHC* → CHCHC* + C2H2*", "values": "as above"}, {"step": "CHCHC* → CHC* + CH*", "values": "as above"}, {"step": "C2H2* → CHC* + H*", "values": "as above"}, {"step": "CHC* → C2* + H*", "times": "2", "values": "as above"}, {"step": "NO* → N* + O*", "values": "as above"}, {"step": "CH* → C* + H*", "values": "as above"}, {"step": "C* + O* → CO*", "values": "as above"}, {"step": "CO* → CO(g)", "times": "3", "values": "as above"}, {"step": "2 H* → H2*", "times": "5/2", "values": "as above"}, {"step": "H2* → H2(g)", "times": "5/2", "values": "as above"}, {"step": "2 N* → N2*", "times": "1/2", "rev-vdW-DF2": [1.49, 1.7, -5.1, -2.0, 0.3], "r²SCAN+rVV10": [1.68, 1.91, -7.3, -3.8, -1.3], "optB88-vdW": [1.53, 1.74, -5.5, -2.3, 0.0], "RPBE": [1.61, 1.84, -6.6, -3.2, -0.8], "bonds_at_the_saddle": "N–N 1.72 Å", "log10_prefactor": 13.0}, {"step": "N2* → N2(g)", "times": "1/2", "rev-vdW-DF2": [1.91, 1.91, -3.3, 0.2, 2.6], "r²SCAN+rVV10": [2.03, 2.03, -4.6, -0.9, 1.7], "optB88-vdW": [1.79, 1.79, -2.1, 1.2, 3.5], "RPBE": [0.99, 0.99, 6.4, 8.2, 9.5], "log10_prefactor": 17.0}, {"step": "Mo* → Mo(s)", "values": "as above"}]}, "by_thermodynamics": {"about": "Each reactant's most favourable overall reaction by itself or with the film, whatever its rate, among the calculated solids and this network's gases, by rev-vdW-DF2's free energy at 300 °C.", "MoCp(CO)2(NO)": {"reaction": "33/2 Mo(s) + MoCp(CO)2(NO)(g) → 7 Mo2C(s) + Mo2N(s) + 3/2 MoO2(s) + 5/2 H2(g)", "electronic energy, and free energy at 200, 300 and 400 °C with each gas at 1 bar, in eV": {"rev-vdW-DF2": [-10.91, -11.78, -11.79, -11.84], "r²SCAN+rVV10": [-10.81, -11.68, -11.7, -11.74], "optB88-vdW": [-10.86, -11.73, -11.75, -11.79], "RPBE": [-6.62, -7.49, -7.5, -7.54]}, "agreement": "The functionals agree on the sign at 300 °C, where they differ by up to 4.29 eV, or 40% of its mean size."}, "N2H4": {"reaction": "4 Mo(s) + N2H4(g) → 2 Mo2N(s) + 2 H2(g)", "electronic energy, and free energy at 200, 300 and 400 °C with each gas at 1 bar, in eV": {"rev-vdW-DF2": [-2.49, -3.43, -3.52, -3.62], "r²SCAN+rVV10": [-2.29, -3.23, -3.32, -3.42], "optB88-vdW": [-2.59, -3.53, -3.63, -3.73], "RPBE": [-1.28, -2.22, -2.32, -2.42]}, "agreement": "The functionals agree on the sign at 300 °C, where they differ by up to 1.31 eV, or 41% of its mean size."}}, "decomposition_in_the_gas": {"method": "Single points in Gaussian bases in our DFT code, on PBE0-D3(BJ) structures, for the single steps that a search with the learned potential OrbMol-v2 found likeliest. Saddles have transition-state theory's rates, and bonds that break without one a ceiling, from rejoining at every collision. The rates are for 10 Pa of the vapour in 100 Pa of N2, and are forward ones alone, so less is lost where the products rejoin. Surfaces, chains and routes of several steps aren't counted, and can be far faster. Against 5 measured rates of silanes' and aluminium alkyls' eliminations at high pressure, the rates were off by a mean factor of 18.1 in ωB97M-V, 19.8 in PBE0-D3(BJ) and 86.0 in r²SCAN-D4. As free-energy barriers, in ωB97M-V, 8 differences between them of over 0.2 eV (0.68 on average) were 29% off, and 100% had the right sign. So ωB97M-V missed our pass mark (tenfold, with differences under 50% off and 85% right in sign). No transition metal's rate was checked, nor the slowing at low pressure. These rates aren't in the simulation.", "MoCp(CO)2(NO)": {"fastest_at_400_°C": "MoCp(CO)2(NO) → MoCp(CO)(NO) + CO", "log10 of a ceiling on the calculated channels' forward rate per second at 200, 300 and 400 °C": {"ωB97M-V": [-3.8, 0.0, 2.7], "PBE0-D3(BJ)": [-7.1, -2.7, 0.4], "r²SCAN-D4": [-8.1, -3.5, -0.3], "ωB97M(2)": [-5.1, -1.0, 1.8], "CCSD(T)": [-4.5, -0.5, 2.2]}}, "N2H4": {"fastest_at_400_°C": "N2H4 → 2 NH2", "doubts": ["The total lacks N2H4 → NHNH + H2, which has no rate but may be faster."], "log10 of a ceiling on the calculated channels' forward rate per second at 200, 300 and 400 °C": {"ωB97M-V": [-16.7, -11.6, -8.0], "PBE0-D3(BJ)": [-16.1, -11.1, -7.6], "r²SCAN-D4": [-13.5, -9.0, -5.9], "ωB97M(2)": [-16.8, -11.7, -8.1], "CCSD(T)": [-15.6, -10.7, -7.3]}}}}, "simulated_growth": {"about": "Simulated every 25 °C. Growth is the metal's atoms a nm² in the last cycle, and counts from 0.15. It's unlimited, as in chemical vapour deposition, if it's over 30 or if a dose of the precursor by itself still deposits over a quarter as much after 200 to 1,900 s of it, on the shared steps, which lack any traps or routes that this cycle's add. That deposit may then still be changing, by tenfold or more. What one reactant deposits otherwise is named at about that share, and etching is a net loss of the metal. Such rates assume an endless supply of gas. Self-limited growth needn't be saturated, since the cycle may clear the residues that stop a reactant by itself. A window is where growth is self-limited, the metal's share of the deposit is within 9 at.% of the film's, the precursor doesn't go on depositing with its residues, and no foreign solid is named. One is named only if it's favoured at the end of every dose (in unlimited growth, of the precursor's), among the elements and the incomplete set of compounds, nearly all binary, that were calculated. The face also has to hold over one atom a nm² of each of its foreign elements, even if only in whole ligands, so a solid may be favoured within a window too. Of several, the one that gains most for each of its atoms is named, though another may be more stable. All four functionals put every checked deposition from a halide, a carbonyl or RuO4 too far uphill, by about half of its enthalpy's mean size, so a lack of growth, or etching, may be false even where they agree.", "doubt": "In the model all sites are alike, and each fragment and top has the best place that was found, so on this face every site can act as the step's edge, and the terraces have no paths of their own. The precursor's carbon has no sink in the model's main runs, so any that stays shuts the face, and limits the growth by assumption. A lack of deposition by the precursor alone, or a window's upper end, is therefore no sign that it's stable. In the other limit, if its carbon can also become graphite with no barrier, which may be too easy, the precursor alone first goes on depositing at 525 °C in rev-vdW-DF2. Only bare C atoms and chains become graphite, so any other fragments can jam the face, and delay that by over 100 K. Near or below the simulated amounts of C* and N*, DFT's layers rebuild the face or react, so their saturation is unsure, and a real face may go on reacting.", "rev-vdW-DF2": {"outcomes": {"50 to 300 °C": "no growth of Mo, with solid C favoured", "325 to 425 °C": "self-limited growth, with solid C favoured", "450 to 575 °C": "self-limited growth, with solid MoC favoured", "600 to 650 °C": "self-limited growth, with solid Mo2C favoured"}, "°C": [100, 150, 200, 250, 300, 350, 400], "Mo in a cycle": [0, 0, 0, 0, 0.084, 0.45, 0.87], "Mo from the precursor alone, with no sink for its carbon": [0.0052, 0, 0, 0.0078, 0.018, 0, 0], "Mo from the precursor alone, if its residues can form solids, and its carbon graphite, with no barrier": [0.0062, 0.0081, 0.023, 0, 0, 0, 0], "C left in broken ligands by its first dose": [5.2, 10, 9.6, 9.4, 9.2, 10, 12], "at_300_°C_where_the_cycles_give_no_growth": {"left_on_each_nm2": {"N*": 8.8, "C2*": 5.8, "O*": 2.4, "C*": 0.21}, "most_limiting_step": "C2* → 2 C*, in the dose and purge of N2H4. Its barrier on the bare face is 1.63 eV. Made ten times faster both ways, it raises the growth a few cycles later from 0.084 to 0.19, the most of 33 tried that pile up no residue. Over the last 20 of 200 more cycles the mean growth is 0.19 with that haste, and 0.084 without."}}, "r²SCAN+rVV10": {"outcomes": {"50 to 350 °C": "no growth of Mo, with solid C favoured", "375 to 450 °C": "self-limited growth, with solid C favoured", "475 to 650 °C": "self-limited growth, with solid MoC favoured"}, "°C": [100, 150, 200, 250, 300, 350, 400], "Mo in a cycle": [0, 0, 0, 0, 0, 0.064, 0.5], "Mo from the precursor alone, with no sink for its carbon": [0, 0.021, 0, 0, 0, 0.018, 0], "Mo from the precursor alone, if its residues can form solids, and its carbon graphite, with no barrier": [0, 0.028, 0.01, 0.026, 0.014, 0.011, 0.016], "C left in broken ligands by its first dose": [5.7, 7.0, 10, 9.6, 9.5, 9.8, 10], "at_350_°C_where_the_cycles_give_no_growth": {"left_on_each_nm2": {"N*": 8.4, "C2*": 6.2, "O*": 1.9, "H*": 0.27}, "most_limiting_step": "C2* → 2 C*, in the dose and purge of N2H4. Its barrier on the bare face is 1.74 eV. Made ten times faster both ways, it raises the growth a few cycles later from 0.063 to 0.22, the most of 34 tried that pile up no residue. Over the last 20 of 200 more cycles the mean growth is 0.23 with that haste, and 0.063 without."}}, "optB88-vdW": {"outcomes": {"50 to 300 °C": "no growth of Mo, with solid C favoured", "325 to 425 °C": "self-limited growth, with solid C favoured", "450 to 550 °C": "self-limited growth, with solid MoC favoured", "575 to 650 °C": "self-limited growth, with solid Mo2C favoured"}, "°C": [100, 150, 200, 250, 300, 350, 400], "Mo in a cycle": [0.013, 0, 0, 0, 0.049, 0.41, 0.9], "Mo from the precursor alone, with no sink for its carbon": [0.013, 0, 0, 0.0066, 0.013, 0, 0], "Mo from the precursor alone, if its residues can form solids, and its carbon graphite, with no barrier": [0.015, 0, 0, 0.021, 0.0089, 0.035, 0.03], "C left in broken ligands by its first dose": [5.7, 10, 9.4, 9.4, 8.9, 9.7, 11], "at_300_°C_where_the_cycles_give_no_growth": {"left_on_each_nm2": {"N*": 9.2, "C2*": 5.7, "O*": 2.6, "C*": 0.099}, "most_limiting_step": "C2* → 2 C*, in the dose and purge of N2H4. Its barrier on the bare face is 1.66 eV. Made ten times faster both ways, it raises the growth a few cycles later from 0.049 to 0.16, the most of 34 tried that pile up no residue. Over the last 20 of 200 more cycles the mean growth is 0.16 with that haste, and 0.049 without."}}, "RPBE": {"outcomes": {"50 to 375 °C": "no growth of Mo, with solid C favoured", "400 to 475 °C": "no growth of Mo, with solid Mo2C favoured", "500 to 650 °C": "self-limited growth, with solid Mo2C favoured"}, "°C": [100, 150, 200, 250, 300, 350, 400], "Mo in a cycle": [0, 0, 0, 0, 0.0055, 0.023, 0.069], "Mo from the precursor alone, with no sink for its carbon": [0, 0, 0, 0, 0.016, 0, 0], "Mo from the precursor alone, if its residues can form solids, and its carbon graphite, with no barrier": [0, 0, 0, 0, 0.027, 0.025, 0.63], "C left in broken ligands by its first dose": [1.1, 2.2, 3.0, 3.6, 4.1, 6.4, 8.0], "at_400_°C_where_the_cycles_give_no_growth": {"left_on_each_nm2": {"N*": 5.4, "C*": 4.4, "C2*": 2.8}, "most_limiting_step": "HCN* → HCN(g), in the dose and purge of N2H4. Its barrier on the bare face is 2.45 eV. Made ten times faster both ways, it raises the growth a few cycles later from 0.069 to 0.14, the most of 33 tried that pile up no residue. Over the last 20 of 200 more cycles the mean growth is 0.14 with that haste, and 0.069 without."}}, "rev-vdW-DF2, if every adsorbate crowds every other": {"50 to 350 °C": "no growth of Mo, with solid C favoured", "375 °C": "no growth of Mo, with solid C favoured; the precursor by itself deposits more if its residues can form MoC", "400 to 500 °C": "unlimited growth, with solid C favoured; the precursor by itself deposits more if its residues can form MoC", "525 °C": "self-limited growth, with solid C favoured; the precursor by itself deposits more if its residues can form MoC", "550 to 575 °C": "self-limited growth, with solid MoC favoured; the precursor by itself deposits more if its residues can form MoC", "600 to 650 °C": "self-limited growth; the precursor by itself deposits more if its residues can form MoC"}}, "one_simulated_cycle": {"about": "Cycle 8 of rev-vdW-DF2's simulation at 375 °C, on each nm². Only the largest amounts are given.", "doses": [{"dose": "MoCp(CO)2(NO)", "gases_given_off_less_taken_up": {"CO(g)": 2.0, "H2(g)": 1.7, "MoCp(CO)2(NO)(g)": -0.67, "N2(g)": 0.37}, "left_after_its_purge": {"N*": 7.8, "C2*": 6.2, "C*": 1.2, "O*": 0.076}}, {"dose": "N2H4", "gases_given_off_less_taken_up": {"H2(g)": 3200, "N2H4(g)": -1600, "N2(g)": 1600, "HCN(g)": 2.7, "CO(g)": 0.052}, "left_after_its_purge": {"N*": 7.8, "C*": 4.0, "C2*": 3.5}}]}, "simulated_window_up_to_400_°C": {"rev-vdW-DF2": "none", "r²SCAN+rVV10": "none", "optB88-vdW": "none", "RPBE": "none", "agreement": "No functional has one.", "rev-vdW-DF2, if every adsorbate crowds every other": "none", "self-limited growth, without the window's other conditions": {"rev-vdW-DF2": "325 to 400 °C", "r²SCAN+rVV10": "375 to 400 °C", "optB88-vdW": "325 to 400 °C", "RPBE": "none"}}}